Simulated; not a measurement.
{"formula": "Nb2VO6", "space_group": "P4_2/mnm", "property": "surface energy and band edges", "of": {"face": "(1 1 0)", "termination": "3 O, with Nb4V2O6 at 1.34 Å beneath it as cut"}, "method": {"name": "r²SCAN on a slab, with HSE06 for the band edges that are marked so", "program": "dft", "known_error": "Magnets with a gap are untested, and on ten faces of other crystals ionisation energies were on average 0.8 eV too low in r²SCAN and 0.4 eV off in HSE06, and up to 1.7 and 1.1 too low."}, "notes": ["The slab was started in the crystal's magnetic order, and no other was tried at the face.", "The moments are sizes, for each element's outermost atoms, however deep those lie. Each is within a sphere whose radius is about 0.4 of its atom's shortest bond, so a change in that bond at the face changes the value by that alone.", "The cut breaks 6.6 Nb–O (2.01 Å) and 3.3 V–O (2.08 Å) bonds per nm², for the two new faces together.", "The slab's atoms weren't shaken in DFT, so any distortion that orders the orbitals at the face may have been missed. In our tests with a U on six faces whose ions have a choice of orbitals, shaking lowered two surface energies, by 12 and 23%.", "The slab is bare and stoichiometric. A learned potential (PET-OMat) chose its cut and starting positions, from which r²SCAN relaxed it, with its middle held. A reconstruction may have been missed.", "The remaining notes are on the crystal's structure and ground state.", "r²SCAN can choose the wrong magnetic order, or give one to a crystal that really has none."], "caution": "Some of these results are doubtful; see the notes after them.", "values": {"surface_energy_J_per_m2": 0.88, "ionisation_energy_eV": 4.46, "electron_affinity_eV": 4.32, "ionisation_energy_hse06_eV": 4.76, "electron_affinity_hse06_eV": 4.01, "gap_at_face_eV": 0.13, "tensile_surface_stress_averaged_over_directions_N_per_m": 1.1, "outer_atoms_move_out_from_slab_middle_A": {"O": {"least": -0.13, "greatest": 0.04}}, "moment_within_spheres_of_topmost_atoms_μB": {"V": {"least": 1.37, "greatest": 1.82}}, "their_moment_within_spheres_in_the_crystal_μB": {"V": 1.89}}, "structure": {"cell": {"a": 4.769, "c": 9.05}, "sites": [["Nb", "4e", 0, 0, 0.3299], ["V", "2a", 0, 0, 0], ["O", "4f", 0.3086, 0.3086, 0], ["O", "8j", 0.2977, 0.2977, 0.3287]], "relaxed_in": "r²SCAN", "starting_structure": "a guess, made by putting other elements into another crystal's structure, and relaxing or resizing it with learned potentials", "slab": {"atoms": 216, "thickness_A": 20.2, "surface_cell": {"a": 9.05, "b": 13.49, "gamma": 90.0}}}, "ground_state": {"method": "r²SCAN", "program": "dft", "energy_above_hull_meV_per_atom": 0, "magnetic_order": "antiferromagnetic"}, "notes_on_the_results": {"notes": ["The surface energy isn't converged with thickness, or else the two slabs' spins or orbitals are in different states: a thinner slab gives 1.01 J/m².", "HSE06 was run on a mesh that is coarse for a slab with no gap, so its band edges are less sure.", "In r²SCAN+U (U = 1 eV on V) the crystal has a gap of 0.32 eV. Here it's relaxed and cut without the U, which our slabs keep only for closed shells, or for magnets with a clear gap. The slab's d or f electrons may still have settled in other orbitals than the crystal's, which isn't checked directly.", "The remaining notes are on the crystal's structure and ground state.", "Without a U, the gap in r²SCAN of a compound with moments on an open d shell can be several times too narrow."]}, "run_times": {"this_property": ["The learned potential PET-OMat, first guess at the structure, which DFT may not use (36 atoms): 11 s on 4 vCPUs (AMD EPYC).", "The learned potential PET-OMat, screening and relaxations of candidate slabs, 4 runs: from 2.4 min (at most 96 atoms, 1 face) to 18 min (at most 200 atoms, 9 faces) on 16 vCPUs (AMD EPYC), summing to 27 min.", "r²SCAN relaxation in a fixed cell, 7 runs (spin-polarised, cell with vacuum): from 1.8 min (72 atoms, 15 k-points, 7 steps) to 7.7 min (144 atoms, 12 k-points, 6 steps) on 16 vCPUs (AMD EPYC), summing to 29 min.", "r²SCAN relaxation in a fixed cell (216 atoms, 12 k-points, spin-polarised, cell with vacuum, 9 steps): 12 min on 32 vCPUs (AMD EPYC).", "r²SCAN single point, 11 runs (spin-polarised): from 27 s (36 atoms, 72 k-points) to 9.8 min (144 atoms, 30 k-points, cell with vacuum) on 16 vCPUs (AMD EPYC), summing to 39 min.", "r²SCAN single point (216 atoms, 30 k-points, spin-polarised, cell with vacuum): 14 min on 32 vCPUs (Intel Xeon).", "r²SCAN single point with band energies (216 atoms, 30 k-points, bands at 12 k-points, spin-polarised, cell with vacuum): 20 min on 32 vCPUs (Intel Xeon).", "r²SCAN single point with band energies, 3 runs (spin-polarised): from 18 s (36 atoms, 45 k-points, bands at 1 k-point) to 5.8 min (108 atoms, 18 k-points, bands at 22 k-points, cell with vacuum) on 16 vCPUs (AMD EPYC), summing to 6.5 min.", "HSE06 single point with band energies, 2 runs (36 atoms, 45 k-points, spin-polarised): 1.8 min (bands at 6 k-points) and 1.9 min (bands at 7 k-points) on 32 vCPUs (AMD EPYC).", "PBEsol+U single point (36 atoms, 12 k-points, spin-polarised): 27 s on 4 vCPUs (AMD EPYC).", "HSE06 single point, 3 runs (spin-polarised): from 2.5 min (36 atoms, 45 k-points) to 16 min (72 atoms, 15 k-points, cell with vacuum) on 16 vCPUs (AMD EPYC), summing to 28 min.", "HSE06 single point (144 atoms, 6 k-points, spin-polarised, cell with vacuum): 23 min on 32 vCPUs (Intel Xeon).", "Together these used 74 vCPU-hours.", "These runs were for 3 cuts of its faces together."]}}